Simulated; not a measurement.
{"formula": "Ni8SbP2", "space_group": "C2/m", "property": "plasma frequency and Fermi velocity", "method": {"name": "r²SCAN", "program": "The DFT code and BoltzTraP2 26.3.1", "known_error": "In our tests on 28 metals, its plasma frequencies missed the measured ones by 13% in the median and were mostly too high, most of all in the magnets Fe and FeSn, at 1.7 and 2.6 times the measured."}, "notes": ["BoltzTraP2 interpolated the bands from 468 irreducible k-points. The sums over the Fermi surface are at 300 K, without spin–orbit coupling. The plasma frequency is Drude's, unscreened. All electrons are taken to have one mean free path λ, which isn't calculated. Correlations that make electrons heavier are left out."], "values": {"plasma_frequency_eV": 3.64, "rms_fermi_velocity_1e5_m_per_s": 3.65, "resistivity_times_mean_free_path_1e-16_ohm_m2": 14.1, "lowest_plasma_frequency_eV": 2.81, "highest_plasma_frequency_eV": 4.15, "resistivity_times_mean_free_path_along_best_axis_1e-16_ohm_m2": 11.1, "resistivity_times_mean_free_path_along_worst_axis_1e-16_ohm_m2": 21.3}, "structure": {"cell": {"a": 6.695, "b": 9.934, "c": 4.072, "beta": 106.44}, "sites": [["Ni", "4g", 0, 0.2498, 0], ["Ni", "4i", 0.3939, 0, 0.188], ["Ni", "8j", 0.1971, 0.1307, 0.5896], ["Sb", "2a", 0, 0, 0], ["P", "4h", 0, 0.3192, 0.5]], "relaxed_in": "r²SCAN", "starting_structure": "a calculated one from the Alexandria database"}, "ground_state": {"method": "r²SCAN", "program": "dft", "energy_above_hull_meV_per_atom": 32, "magnetic_order": "none"}, "notes_on_the_results": {"notes": ["The plasma frequency is 4.15 eV along b, 3.81 at 8° from [10−1] and 2.81 at 20° from [101], with a root mean square of 3.64. On their own k-mesh, these sums have 0.45 states per eV and atom at the Fermi level.", "The resistivity times λ is 11.1 × 10⁻¹⁶ Ω m² along b, 13.2 at 9° from [10−1] and 21.3 at 19° from [101], with a harmonic mean of 14.1."]}, "run_times": {"this_property": ["r²SCAN single point with band energies, 3 runs (11 atoms, 360 k-points): from 13 s (bands at 172 k-points) to 23 s (bands at 468 k-points) on 16 vCPUs (AMD EPYC), summing to 54 s.", "BoltzTraP2, band interpolation and Boltzmann transport, 2 runs (11 atoms, 6 bands): 4 s (172 irreducible k-points) and 5 s (468 irreducible k-points) on 4 vCPUs (AMD EPYC).", "Together these used 15 vCPU-minutes."]}}